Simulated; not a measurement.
{"material": "amorphous SiO₂/largely crystalline HfO₂ with an oxide layer of Mg, at 10.9×10¹⁴ cations/cm²", "family": "thinner and thicker dipole layers between amorphous silica and largely crystalline hafnia", "design": {"dopant": "Mg", "codopant": null, "share": 50, "cations": 12}, "added_cations_1e14_per_cm2": {"Mg": 10.88}, "method": "Learned potentials made this structure. NEP89 quenched the two films, and PET-MAD relaxed them, and then, with every mass set to 25 u, melted the middle of the stack at 5000 K, held it at 3200 K for 4.5 ps, cooled it to 1400 K in 9 ps and then to 100 K, and relaxed it. r²SCAN at 500 eV (PAW, Γ point, dipole correction) then relaxed it for up to 12 steps, towards 0.12 eV/Å. Atoms tagged 0 stayed where the potentials put them, and those tagged 2 moved as one body. The undoped stacks' and crystalline oxides' values were calculated beforehand in the DFT code, with the same PAW files. A threshold shift is the vacuum step of a blank, which is the same stack with a layer of HfO₂, less this stack's. The blank's layer has as many cations as this one. What HSE06 adds to the blank is taken from a blank with eight. No cell was tested for whether bonds still join the silica to the hafnia.", "check_against_measurements": "At this dose the method failed its check. With La, Al and Y, mean shifts from the blank were 0.37 V off, where predicting no shift gives 0.29, though the three came out in the measured order. From the stack with no layer, which wasn't the check's zero, they were 0.20 V off. The measured values were interpolated or scaled from other doses, and the other elements and quantities are unchecked at this one. Measured with Mg alone, in other stacks: −0.2 V (Ritzenthaler et al., ICICDT 2015) and −0.5 V (Sato et al., VLSI Symposium 2008), both at unknown doses.", "limits": "There is no silicon channel, gate metal or fixed charge, and the layer was put at the interface by hand. The potentials have no explicit long-range electrostatics. PET-MAD's energies favour large dipoles more than r²SCAN's do, so it probably exaggerates differences between layers. The slab's free faces can set its gap. The melt's height is fixed by an assumed volume for each oxide, which the added thickness mostly repeats.", "note": "This is one small glass. Its step scatters from glass to glass by 0.6 to 1.2 V, depending on the layer, so only the mean of many is a prediction. A state's shares are as the DFT code divides it among the atoms, and another division would give other shares.", "zero_of_the_shifts": "The blank only adds HfO₂ to HfO₂, which should shift nothing, yet its vacuum step lies 0.41 ± 0.05 V from that of the stack with no layer, for an unknown cause. So the zero of these shifts is unsure by about that much, and those from the blank were mostly more negative than the measured ones.", "threshold_shift_of_all_cells_V": {"mean": -0.498, "standard_error": 0.091, "cells": 128, "mean_from_the_stack_with_no_layer": -0.088}, "r2SCAN": {"vacuum_step_hafnia_less_silica_eV": -1.07, "slab_gap_eV": 3.74, "highest_filled_state_shares": {"O": 0.93, "Si": 0.0, "Hf": 0.01, "Mg": 0.05}, "lowest_empty_state_shares": {"O": 0.5, "Si": 0.04, "Hf": 0.37, "Mg": 0.09}, "threshold_shift_V": -0.673, "largest_force_left_eV_per_angstrom": 0.381, "dopants": {"Mg": {"effective_coordination_number": 4.32, "oxygen_bond_angstrom": 2.018, "share_of_its_oxygens_on_Si": 0.53, "share_of_its_oxygens_on_Hf": 0.59}}, "Si_O_Si_bridges": 40, "oxygens_on_one_Si": 16, "O_O_bonds": 0}, "structure_from_the_learned_potentials": {"cell_angstrom": [10.5, 10.5, 29.0], "elements": "O O O O Si O O Si Si Si O O Si O O O O Si Si O O O O O Si Si O Si O O O O O Si Si Si O Si Si Si Si O O O O O O Si O O O O O O O O O O Si Si Si O O Si O O Si O O O Si O O O O O Hf O O Hf O O O O Hf O O O O O O O Hf O Hf O Hf O O Hf O O Hf Hf Hf Hf O Hf Hf O O Hf O O Hf O O O O O O Hf Hf O Hf O O O O O Hf Hf Hf O O Hf O Hf O O Hf O O O O O O O O Mg O Mg O Mg Mg O Mg Mg O Mg Mg O Mg Mg Mg O O Mg", "tags": "101101000001100010010001011001010111111110001101100101011110111010010001211112222122122111112211122211121112211212122121211121121212222212211222111111111111111111111111", "positions_angstrom": [[2.659, 6.731, 10.479], [8.428, 9.501, 7.62], [0.849, 2.025, 9.97], [0.791, 5.506, 13.617], [6.46, 1.243, 6.144], [7.758, 7.323, 12.281], [7.334, 5.438, 5.861], [0.918, 10.482, 6.658], [5.293, 10.36, 8.388], [8.407, 6.592, 6.319], [3.147, 2.494, 6.227], [8.904, 4.854, 12.912], [6.82, 8.135, 11.347], [2.041, 4.934, 6.197], [6.105, 4.55, 8.11], [6.341, 0.931, 7.736], [5.144, 10.481, 9.991], [0.314, 2.493, 8.47], [7.405, 8.448, 8.316], [4.023, 10.4, 12.476], [0.814, 1.424, 7.38], [8.409, 8.034, 5.488], [5.873, 8.886, 7.927], [4.787, 5.347, 10.222], [0.693, 5.272, 7.065], [5.357, 0.08, 11.582], [4.229, 3.038, 12.869], [3.574, 0.929, 6.272], [9.287, 2.164, 8.864], [5.102, 2.921, 10.204], [3.861, 0.274, 7.748], [8.25, 9.691, 14.853], [2.281, 0.068, 5.76], [0.779, 9.341, 9.482], [0.092, 5.861, 15.115], [10.436, 4.855, 12.385], [5.227, 7.69, 11.185], [1.146, 6.514, 9.915], [9.813, 1.267, 10.117], [7.427, 4.643, 13.557], [6.634, 9.815, 15.214], [7.872, 6.982, 7.811], [10.147, 10.115, 5.709], [5.003, 0.852, 5.474], [6.65, 9.675, 12.005], [0.312, 7.873, 9.987], [0.218, 3.897, 7.729], [5.446, 3.005, 11.812], [0.292, 9.368, 17.015], [9.927, 5.966, 6.294], [1.153, 6.205, 8.292], [0.022, 1.366, 16.203], [7.592, 0.254, 5.483], [5.928, 9.785, 16.74], [3.555, 4.084, 8.237], [9.939, 10.212, 9.884], [3.907, 6.056, 12.726], [6.58, 4.047, 12.293], [10.246, 1.876, 12.795], [6.264, 4.364, 6.479], [4.119, 6.476, 11.169], [2.07, 9.834, 10.224], [0.363, 5.454, 10.931], [4.898, 4.13, 9.151], [9.151, 1.51, 11.56], [6.743, 2.852, 6.029], [3.355, 4.049, 6.612], [0.408, 3.304, 12.421], [0.94, 9.397, 7.862], [4.732, 4.597, 5.923], [8.635, 9.6, 6.011], [7.473, 8.44, 9.905], [4.649, 9.595, 21.711], [0.824, 0.334, 19.319], [6.063, 8.471, 14.504], [1.631, 9.289, 14.759], [9.888, 4.377, 18.049], [7.418, 0.848, 23.471], [2.12, 9.593, 21.505], [0.878, 2.595, 23.093], [7.418, 7.851, 23.482], [6.056, 8.073, 19.074], [7.418, 4.344, 23.477], [4.975, 4.349, 23.519], [4.504, 0.978, 17.402], [4.974, 7.843, 23.522], [4.653, 2.597, 21.706], [8.494, 7.923, 19.882], [8.531, 0.97, 19.85], [4.486, 5.111, 15.444], [3.158, 4.255, 19.882], [3.35, 0.82, 19.834], [6.123, 2.596, 23.1], [9.896, 9.594, 21.714], [6.112, 4.532, 16.326], [8.977, 6.212, 18.016], [7.306, 2.665, 19.285], [4.976, 0.847, 23.522], [7.369, 6.104, 21.522], [6.122, 9.595, 23.103], [10.013, 4.504, 15.931], [3.428, 7.853, 19.975], [9.897, 0.782, 18.056], [0.873, 6.096, 23.096], [2.108, 2.506, 19.408], [2.261, 9.484, 19.431], [3.355, 9.439, 17.702], [3.535, 7.845, 21.99], [6.117, 6.096, 23.103], [8.606, 4.348, 19.814], [1.15, 7.761, 18.829], [8.782, 7.847, 22.004], [0.213, 2.67, 18.838], [7.368, 9.597, 21.518], [7.34, 6.259, 19.136], [4.652, 6.097, 21.703], [10.23, 4.349, 23.524], [6.205, 0.709, 14.503], [2.171, 7.848, 23.469], [6.397, 4.34, 18.501], [9.898, 6.099, 21.71], [2.402, 6.159, 19.358], [7.21, 9.731, 19.393], [3.545, 6.444, 17.736], [3.538, 4.346, 21.988], [6.382, 6.466, 17.147], [9.137, 1.772, 13.944], [2.125, 2.598, 21.505], [3.829, 8.0, 15.542], [2.171, 4.342, 23.462], [4.944, 7.873, 17.317], [3.54, 0.846, 21.988], [8.786, 4.347, 22.002], [10.231, 0.847, 23.522], [9.9, 2.599, 21.71], [0.876, 9.593, 23.095], [3.627, 0.735, 15.535], [8.788, 0.846, 22.0], [2.171, 0.843, 23.459], [2.42, 3.498, 15.135], [1.903, 8.281, 16.385], [2.122, 6.102, 21.509], [10.229, 7.844, 23.526], [7.373, 2.601, 21.516], [8.496, 2.658, 17.599], [7.38, 3.622, 14.874], [6.07, 1.009, 18.907], [0.899, 0.806, 12.976], [9.555, 7.042, 15.014], [7.926, 7.609, 14.174], [1.287, 4.916, 18.18], [2.72, 4.899, 16.493], [8.516, 9.753, 17.958], [7.651, 0.732, 13.129], [10.273, 10.073, 15.155], [5.365, 2.603, 16.546], [3.05, 4.492, 13.648], [3.582, 9.657, 14.36], [2.858, 2.136, 17.625], [2.265, 0.378, 11.715], [4.971, 6.779, 14.3], [6.779, 5.891, 14.347], [9.064, 2.719, 15.604], [1.934, 1.829, 15.84], [4.723, 2.095, 14.642], [6.118, 1.511, 11.95], [1.427, 6.367, 15.918], [9.744, 8.094, 18.232]]}, "structure_after_r2SCAN": {"cell_angstrom": [10.5, 10.5, 29.0], "elements": "O O O O Si O O Si Si Si O O Si O O O O Si Si O O O O O Si Si O Si O O O O O Si Si Si O Si Si Si Si O O O O O O Si O O O O O O O O O O Si Si Si O O Si O O Si O O O Si O O O O O Hf O O Hf O O O O Hf O O O O O O O Hf O Hf O Hf O O Hf O O Hf Hf Hf Hf O Hf Hf O O Hf O O Hf O O O O O O Hf Hf O Hf O O O O O Hf Hf Hf O O Hf O Hf O O Hf O O O O O O O O Mg O Mg O Mg Mg O Mg Mg O Mg Mg O Mg Mg Mg O O Mg", "tags": "101101000001100010010001011001010111111110001101100101011110111010010001211112222122122111112211122211121112211212122121211121121212222212211222111111111111111111111111", "positions_angstrom": [[2.654, 6.771, 10.513], [8.428, 9.501, 7.62], [0.865, 2.026, 9.948], [0.866, 5.794, 13.364], [6.46, 1.243, 6.144], [7.571, 7.326, 12.363], [7.334, 5.438, 5.861], [0.918, 10.482, 6.658], [5.293, 10.36, 8.388], [8.407, 6.592, 6.319], [3.147, 2.494, 6.227], [9.023, 4.906, 12.85], [6.786, 8.165, 11.31], [2.041, 4.934, 6.197], [6.105, 4.55, 8.11], [6.341, 0.931, 7.736], [5.225, 10.534, 9.975], [0.314, 2.493, 8.47], [7.405, 8.448, 8.316], [4.174, 10.543, 12.43], [0.814, 1.424, 7.38], [8.409, 8.034, 5.488], [5.873, 8.886, 7.927], [4.778, 5.392, 10.16], [0.693, 5.272, 7.065], [5.494, 0.192, 11.54], [4.577, 3.069, 13.005], [3.574, 0.929, 6.272], [9.287, 2.164, 8.864], [5.119, 2.956, 10.236], [3.861, 0.274, 7.748], [8.649, 10.032, 14.711], [2.281, 0.068, 5.76], [0.776, 9.334, 9.483], [0.384, 6.178, 14.901], [10.548, 4.92, 12.296], [5.2, 7.784, 11.056], [1.164, 6.527, 9.892], [9.851, 1.266, 10.096], [7.535, 4.677, 13.432], [7.149, 9.99, 15.363], [7.872, 6.982, 7.811], [10.147, 10.115, 5.709], [5.003, 0.852, 5.474], [6.709, 9.697, 11.982], [0.292, 7.865, 9.969], [0.218, 3.897, 7.729], [5.627, 3.059, 11.792], [0.964, 9.718, 17.017], [9.927, 5.966, 6.294], [1.153, 6.205, 8.292], [0.366, 1.639, 15.98], [7.592, 0.254, 5.483], [6.412, 10.241, 16.859], [3.555, 4.084, 8.237], [9.937, 10.207, 9.878], [4.113, 6.106, 12.688], [6.716, 4.211, 12.101], [10.307, 2.001, 12.744], [6.264, 4.364, 6.479], [4.151, 6.521, 11.12], [2.049, 9.79, 10.281], [0.371, 5.408, 10.788], [4.898, 4.13, 9.151], [9.224, 1.532, 11.543], [6.743, 2.852, 6.029], [3.355, 4.049, 6.612], [0.547, 3.379, 12.374], [0.94, 9.397, 7.862], [4.732, 4.597, 5.923], [8.635, 9.6, 6.011], [7.525, 8.416, 9.905], [5.072, 9.962, 21.427], [1.307, 0.856, 19.178], [6.75, 8.407, 15.255], [2.107, 9.602, 14.543], [10.181, 4.757, 17.812], [7.841, 1.216, 23.186], [2.543, 9.96, 21.22], [1.301, 2.962, 22.809], [7.841, 8.218, 23.198], [6.474, 8.378, 18.841], [7.841, 4.711, 23.193], [5.398, 4.716, 23.235], [4.777, 1.28, 17.496], [5.398, 8.21, 23.238], [5.076, 2.964, 21.422], [8.894, 8.288, 19.629], [8.972, 1.287, 19.557], [4.717, 5.182, 15.387], [3.544, 4.638, 19.609], [3.778, 1.2, 19.465], [6.546, 2.963, 22.815], [10.32, 9.962, 21.43], [6.392, 4.702, 16.29], [9.248, 6.573, 17.754], [7.642, 2.973, 19.075], [5.399, 1.215, 23.238], [7.792, 6.471, 21.237], [6.545, 9.962, 22.818], [10.179, 4.885, 15.702], [3.822, 8.24, 19.688], [10.351, 1.101, 17.872], [1.296, 6.463, 22.811], [2.411, 2.878, 19.158], [2.513, 9.752, 19.106], [3.766, 9.748, 17.471], [3.958, 8.212, 21.706], [6.54, 6.463, 22.818], [9.011, 4.71, 19.572], [1.418, 8.028, 18.837], [9.205, 8.214, 21.72], [0.551, 3.031, 18.478], [7.791, 9.964, 21.233], [7.679, 6.58, 18.966], [5.075, 6.465, 21.418], [10.653, 4.716, 23.24], [6.346, 0.503, 14.376], [2.594, 8.216, 23.184], [6.674, 4.629, 18.497], [10.321, 6.466, 21.425], [2.804, 6.527, 19.114], [7.62, 10.06, 19.079], [3.773, 6.968, 17.374], [3.961, 4.714, 21.703], [6.6, 6.587, 17.1], [9.183, 2.044, 13.854], [2.548, 2.965, 21.22], [4.299, 8.339, 15.211], [2.594, 4.71, 23.178], [5.451, 8.209, 17.035], [3.963, 1.213, 21.704], [9.209, 4.715, 21.718], [10.654, 1.214, 23.238], [10.324, 2.966, 21.426], [1.3, 9.96, 22.81], [4.002, 1.175, 15.519], [9.211, 1.214, 21.715], [2.594, 1.211, 23.174], [2.304, 3.93, 15.002], [2.413, 8.524, 16.125], [2.545, 6.469, 21.225], [10.652, 8.211, 23.242], [7.796, 2.968, 21.232], [8.776, 3.089, 17.347], [7.338, 3.571, 14.655], [6.442, 1.324, 18.904], [0.856, 0.84, 13.024], [9.931, 7.445, 14.883], [8.199, 7.615, 14.18], [1.58, 5.322, 17.992], [2.91, 5.151, 16.374], [8.991, 10.057, 17.656], [7.877, 0.714, 13.075], [10.736, 10.369, 14.912], [5.856, 2.786, 16.634], [3.475, 4.536, 13.697], [4.1, 10.129, 14.358], [3.263, 2.718, 17.415], [2.264, 0.007, 11.973], [5.228, 6.846, 14.207], [7.036, 5.908, 14.379], [9.382, 3.015, 15.455], [2.297, 2.208, 15.701], [5.477, 2.248, 14.713], [6.344, 1.578, 11.88], [1.751, 6.67, 15.644], [10.128, 8.372, 18.003]]}, "run_times": ["melt and quench of 2 cells with the learned potential PET-MAD, 64 runs (168 atoms): 2,048 to 5,435 s each on 4 vCPUs (AMD EPYC, Intel Xeon).", "r²SCAN relaxation, 128 runs (168 atoms): 111 to 1,016 s each on 16 vCPUs (AMD EPYC, Intel Xeon).", "HSE06 single point, 4 runs (168 atoms): 385 to 671 s each on 16 vCPUs (AMD EPYC, Intel Xeon)."]}